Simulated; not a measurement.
{"formula": "HfZr3O8", "space_group": "P1", "property": "surface energy and band edges", "of": {"face": "(1 1 -1)", "terminations": ["2 O, with O at 0.38 Å beneath it as cut", "O, with O at 0.27 Å and O at 0.39 Å beneath it as cut"]}, "method": {"name": "r²SCAN on a slab", "program": "dft"}, "notes": ["The cut breaks 10.9 Zr–O (2.04 to 2.27 Å) and 4.4 Hf–O (2.14 to 2.25 Å) bonds per nm², for the two new faces together.", "The slab's two sides differ, so its energy and stress are their means, and any pair of numbers is in the order of the terminations.", "The slab is bare and stoichiometric. A learned potential (PET-OMat) chose its cut.", "The values leave out spin–orbit coupling.", "The remaining notes are on the crystal's structure and ground state.", "The gap in r²SCAN is typically 20 to 30% too narrow, by our tests."], "caution": "Some of these results are doubtful; see the notes after them.", "values": {"mean_surface_energy_J_per_m2": null, "ionisation_energy_eV": null, "electron_affinity_eV": null}, "structure": {"cell": {"a": 5.062, "b": 5.088, "c": 5.276, "alpha": 89.92, "beta": 89.98, "gamma": 89.85}, "sites": [["Hf", "1a", 0, 0, 0], ["Zr", "1a", 0.0015, 0.4996, 0.5627], ["Zr", "1a", 0.534, 0.9992, 0.501], ["Zr", "1a", 0.5339, 0.4999, 0.0624], ["O", "1a", 0.1996, 0.8585, 0.6688], ["O", "1a", 0.2, 0.3551, 0.8999], ["O", "1a", 0.3337, 0.8597, 0.1672], ["O", "1a", 0.3392, 0.361, 0.4006], ["O", "1a", 0.732, 0.7508, 0.8025], ["O", "1a", 0.7329, 0.2495, 0.7626], ["O", "1a", 0.8059, 0.7519, 0.3005], ["O", "1a", 0.807, 0.2502, 0.261]], "relaxed_in": "r²SCAN", "starting_structure": "an ordered model of a disordered alloy, made by putting other elements into a structure from the Materials Project or the Crystallography Open Database and relaxing it with the learned potential PET-OMat", "slab": {"atoms": 72, "thickness_A": 17.8, "surface_cell": {"a": 7.17, "b": 7.31, "gamma": 119.1}}}, "ground_state": {"method": "r²SCAN", "program": "dft", "energy_above_hull_meV_per_atom": 18, "magnetic_order": "none"}, "notes_on_the_results": {"notes": ["As cut, the slab has an electric field inside, from a polar cut or from charge that passes between its sides, and it wasn't relaxed. Another termination of this face needn't have one. Such a field tilts a slab's levels, and makes its energy depend on its thickness. So its figures are unreliable, and none is given as a value."], "on_the_method": {"known_error": "None applies, since it gives no value."}}, "run_times": {"this_property": ["The learned potential PET-OMat, first guess at the structure, which DFT may not use (12 atoms): 9 s on 4 vCPUs (AMD EPYC).", "The learned potential PET-OMat, screening and relaxations of candidate slabs, 5 runs (at most 128 atoms): from 73 s (1 face) to 3.6 min (12 faces) on 16 vCPUs, summing to 11 min.", "r²SCAN single point, 30 runs: from 9 s (24 atoms, 54 k-points) to 12 min (144 atoms, 40 k-points, cell with vacuum) on 16 vCPUs (AMD EPYC), summing to 69 min.", "r²SCAN single point, 5 runs (12 atoms): from 11 s (81 k-points) to 14 s (80 k-points) on 4 vCPUs (AMD EPYC), summing to 64 s.", "r²SCAN relaxation in a fixed cell, 4 runs (6 k-points, cell with vacuum): from 70 s (96 atoms, 6 steps) to 3.2 min (144 atoms, 6 steps) on 16 vCPUs (AMD EPYC), summing to 8.5 min.", "r²SCAN single point with band energies, 2 runs (144 atoms, 6 k-points, bands at 17 k-points, cell with vacuum): 3.5 to 4.7 min each on 16 vCPUs (AMD EPYC).", "r²SCAN single point with band energies, 2 runs (12 atoms, bands at 1 k-point): 8 s (36 k-points) and 10 s (48 k-points) on 4 vCPUs (AMD EPYC).", "HSE06 single point with band energies (12 atoms, 36 k-points, bands at 3 k-points): 55 s on 16 vCPUs (Intel Xeon).", "HSE06 single point, 2 runs (96 atoms, 2 k-points, cell with vacuum): 36 to 39 min each on 16 vCPUs (AMD EPYC).", "Together these used 46 vCPU-hours.", "These runs were for 9 cuts of its faces together."]}}